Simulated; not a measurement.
{"formula": "K2N3", "space_group": "Fdd2", "property": "plasma frequency and Fermi velocity", "method": {"name": "r²SCAN+rVV10", "program": "The DFT code and BoltzTraP2 26.3.1", "known_error": "In our tests on 28 metals, its plasma frequencies missed the measured ones by 13% in the median and were mostly too high, most of all in the magnets Fe and FeSn, at 1.7 and 2.6 times the measured."}, "notes": ["BoltzTraP2 interpolated the bands from 792 irreducible k-points. The sums over the Fermi surface are at 300 K, without spin–orbit coupling. The plasma frequency is Drude's, unscreened. All electrons are taken to have one mean free path λ, which isn't calculated. Correlations that make electrons heavier are left out.", "The remaining notes are on the crystal's structure and ground state.", "r²SCAN makes azides too stable beside N₂. So an azide can seem stable though the real one would release energy by giving off N₂."], "values": {"plasma_frequency_eV": 2.31, "rms_fermi_velocity_1e5_m_per_s": 5.99, "resistivity_times_mean_free_path_1e-16_ohm_m2": 54.8, "lowest_plasma_frequency_eV": 0.41, "highest_plasma_frequency_eV": 2.85, "resistivity_times_mean_free_path_along_best_axis_1e-16_ohm_m2": 36.0, "resistivity_times_mean_free_path_along_worst_axis_1e-16_ohm_m2": null}, "structure": {"cell": {"a": 10.37, "b": 30.532, "c": 4.209}, "sites": [["K", "16b", 0.0443, 0.19, 0], ["N", "8a", 0, 0, 0.2499], ["N", "16b", 0.1112, 0.4924, 0.7499]], "relaxed_in": "r²SCAN+rVV10", "starting_structure": "a calculated one from the Alexandria database"}, "ground_state": {"method": "r²SCAN+rVV10", "program": "dft", "energy_above_hull_meV_per_atom": 115, "magnetic_order": "none"}, "notes_on_the_results": {"notes": ["The plasma frequency is 2.85 eV along a, 2.79 along c and 0.41 along b, with a root mean square of 2.31. On their own k-mesh, these sums have 0.19 states per eV and atom at the Fermi level.", "The resistivity times λ is 36.0 × 10⁻¹⁶ Ω m² along a, 37.9 along c and 1700 along b, with a harmonic mean of 54.8. A product of over 999 isn't given as a value, since it is only rough, and the k-mesh's noise can make it far too low."]}, "run_times": {"this_property": ["r²SCAN+rVV10 single point with band energies, 5 runs (10 atoms, 160 k-points): from 13 s (bands at 69 k-points) to 75 s (bands at 792 k-points) on 16 vCPUs (Intel Xeon), summing to 2.6 min.", "BoltzTraP2, band interpolation and Boltzmann transport, 3 runs (10 atoms, 4 bands): from 4 s (69 irreducible k-points) to 6 s (792 irreducible k-points) on 4 vCPUs (AMD EPYC), summing to 14 s.", "Together these used 43 vCPU-minutes."]}}